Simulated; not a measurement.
{"formula": "Ba2DyBiO6", "space_group": "Fm-3m", "property": "dielectric response", "method": {"name": "r²SCAN perturbation theory, at 0 K", "program": "our DFT code", "known_error": "In our tests of r²SCAN on salts of Pb or Bi, without spin–orbit coupling, no electronic permittivity under 10 was compared with a measurement, but no tested crystal had 4f in the core."}, "notes": ["The indices and the reflectance, at normal incidence, hold well below the gap and above the vibrations, and the polarisability is by Clausius and Mossotti's relation.", "Tensors have x along a and y in the plane of a and b, and a Born tensor is that of the atom at its site's listed position, with a row for each direction of the field.", "The listed frequencies are harmonic, at Γ and transverse, with each degenerate set given once, and a negative one is imaginary. Stability away from Γ wasn't calculated.", "The remaining notes are on the crystal's structure and ground state.", "A real form can lie above another if it is made at high pressure or temperature. DFT can also misrank two forms, as r²SCAN puts rutile above anatase, and hcp Co above bcc.", "Dy is calculated as trivalent, with its 4f electrons held in the core, so their moment and levels are left out. Its PAW file is pslibrary's, regenerated with an added f projector that was set by agreement with VASP.", "The gap in r²SCAN is usually too narrow, but the 4f levels that are left out, above all Pr's and Tb's, can really lie inside a wide gap, and make the real one narrower still.", "The ground state's values with spin–orbit coupling are our DFT code's without it, plus the changes that VASP finds in r²SCAN, since our DFT code can't add it with our PAW files that hold 4f electrons in the core."], "caution": "Some of these results are doubtful; see the notes after them.", "values": {"static_permittivity": null, "electronic_permittivity": 4.37, "ionic_permittivity": null, "refractive_index": 2.09, "principal_refractive_indices": [2.091, 2.091, 2.091], "birefringence": 0.0, "reflectance_below_the_gap": 0.125, "electronic_polarisability_Å3_per_formula_unit": 20.1, "static_permittivity_tensor": null, "electronic_permittivity_tensor": [[4.37, 0, 0], [0, 4.37, 0], [0, 0, 4.37]], "born_charges_e": [{"site": "Ba", "mean": 2.7}, {"site": "Dy", "mean": 4.54}, {"site": "Bi", "mean": 4.88}, {"site": "O", "mean": -2.47, "tensor": [[-3.55, 0, 0], [0, -1.93, 0], [0, 0, -1.93]]}], "infrared_active_frequencies_cm-1": [79, 179, 241, 577], "permittivity_that_each_adds": null, "other_optical_frequencies_cm-1": [-103, 83, 180, 323, 563, 722], "highest_polar_longitudinal_frequency_cm-1": 672}, "structure": {"cell": {"a": 8.605}, "sites": [["Ba", "8c", 0.25, 0.25, 0.25], ["Dy", "4a", 0, 0, 0], ["Bi", "4b", 0.5, 0.5, 0.5], ["O", "24e", 0.2571, 0, 0]], "relaxed_in": "r²SCAN", "starting_structure": "a measured one from the Crystallography Open Database"}, "ground_state": {"method": "r²SCAN", "program": "our DFT code", "energy_above_hull_meV_per_atom": 6, "magnetic_order_without_4f_moments": "none"}, "notes_on_the_results": {"notes": ["The static permittivity is too unsure to count as a result. A vibration at Γ is imaginary, at 103i cm⁻¹, so in r²SCAN the crystal would distort, unless zero-point motion or heat holds it. The ions' response holds only at a minimum. Moving the atoms along the vibration at 103i cm⁻¹ would lower the space group to I4/m, R-3 or C2/m, or further, depending on how its components are combined. As calculated, the static permittivity would be 35.0.", "The lowest optical vibration's kinetic energy is 100% O, and the highest one's 100% O.", "The structure's symmetry forbids piezoelectricity.", "The remaining notes are on the crystal's structure and ground state.", "The crystal lies 6 meV per atom above another structure of this formula, one built by analogy with a form of Ba₂TbBiO₆, in space group C2/m."]}, "run_times": {"this_property": ["Our DFT code, r²SCAN DFPT Γ-point phonons, permittivity and Born charges with their ground state (10 atoms, 5×5×5 k-mesh, 6×6×6 k-mesh for the field's response in a reduced basis, 10×10×10 k-mesh for the sum of the electric susceptibility): 2.3 min on 16 vCPUs (AMD EPYC)."]}}